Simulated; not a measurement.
{"series": "The hops that limit the travel of guests between the sites in wurtzite GaN, at the charge +2", "what_changes": "the guest", "about": "These values are gathered from the members' own records, and the series may have further members that aren't given here. A pair of members is compared in the methods that have both. The methods disagree on it if two put it in opposite orders, each by more than any stated margin, and it's otherwise too close to tell if one is within that margin. Signs are counted likewise. A percentage is null where the mean size is within the margin. Agreement between methods doesn't show that they're right.", "quantities": [{"quantity": "the migration volume, in Å³", "methods_and_checks": ["Plane-wave PAW DFT, from supercells' stresses, with each method on its own lattice. This kind missed its check against measurements. The main methods missed five measured migration volumes, all small, by 93% of their mean size on average. Only one was in a host with a gap, germanium, where r²SCAN has the right sign but over twice the size. No saddle's anisotropy was checked. A migration volume can depend on the supercell's size, mostly in oxides and Ge. In r²SCAN a larger supercell changed 13 of 77 migration volumes by over 10% and 0.5 Å³, with a median of 19% among those. Ten of them were among the 32 in oxides, and two among the five in Ge."], "members": [{"member": "an interstitial Be", "r²SCAN": -0.5, "HSE06": -0.6, "PBEsol": -0.4}, {"member": "an interstitial Ca", "r²SCAN": 1.7, "HSE06": 2.0, "PBEsol": 1.9}, {"member": "an interstitial Co", "r²SCAN": 3.9, "HSE06": 4.5, "PBEsol": 3.7}, {"member": "an interstitial Fe", "r²SCAN": 2.7, "PBEsol": 2.4}, {"member": "an interstitial Ge", "r²SCAN": 0.5, "HSE06": 0.5, "PBEsol": 0.5}, {"member": "an interstitial Mg", "r²SCAN": 5.3, "HSE06": 5.2, "PBEsol": 5.2}, {"member": "an interstitial Mn", "r²SCAN": 4.5, "HSE06": 4.7, "PBEsol": 4.2}, {"member": "an interstitial Mo", "note": "The atom that moves most is Ga.", "r²SCAN": 4.8, "HSE06": 5.1, "PBEsol": 4.9}, {"member": "an interstitial Ni", "r²SCAN": 7.3, "HSE06": 7.7, "PBEsol": 7.1}, {"member": "an interstitial Pd", "note": "By the search, a change of spin on the way could lower the barrier.", "r²SCAN": 3.3, "HSE06": 3.7, "PBEsol": 3.1}, {"member": "an interstitial Ru", "note": "By the search, a change of spin on the way could lower the barrier.", "r²SCAN": 8.1, "HSE06": 8.5, "PBEsol": 7.4}, {"member": "an interstitial Sn", "note": "In its lowest form the added Sn has taken a site of Ga, and the lattice nearby has made room for the Ga that it ousted.", "r²SCAN": -0.4, "HSE06": -0.6, "PBEsol": -0.7}, {"member": "an interstitial Ta", "note": "In its lowest form the added Ta has taken a site of Ga, and the atom between the sites is the Ga that it ousted.", "r²SCAN": 2.1, "HSE06": 1.6, "PBEsol": 1.8}, {"member": "an interstitial Ti", "note": "By the search, a change of spin on the way could lower the barrier.", "r²SCAN": 6.7, "HSE06": 6.8, "PBEsol": 6.9}, {"member": "an interstitial W", "note": "The atom that moves most is Ga.", "r²SCAN": 0.5, "HSE06": 0.4, "PBEsol": 0.6}, {"member": "an interstitial Zn", "r²SCAN": 4.1, "HSE06": 4.3, "PBEsol": 3.9}, {"member": "an interstitial Zr", "note": "In its lowest form the added Zr has taken a site of Ga, and the atom between the sites is the Ga that it ousted.", "r²SCAN": 0.1, "HSE06": -0.4, "PBEsol": -0.1}], "agreement": {"margin": 0.7, "all methods": {"on_each_member's_sign": {"agree": 12, "disagree": 0, "too_close_to_tell": 5}, "on_each_pair's_order": {"agree": 112, "disagree": 0, "too_close_to_tell": 24}}, "PBEsol against r²SCAN": {"on_each_member's_sign": {"agree": 12, "disagree": 0, "too_close_to_tell": 5}, "on_each_pair's_order": {"agree": 116, "disagree": 0, "too_close_to_tell": 20}, "mean_difference": -0.135, "mean_absolute_difference_as_percent_of_the_mean_size": 6.5, "mean_absolute_difference_in_changes_between_members_as_percent_of_their_mean_size": 8.1}, "HSE06 against r²SCAN": {"on_each_member's_sign": {"agree": 11, "disagree": 0, "too_close_to_tell": 5}, "on_each_pair's_order": {"agree": 101, "disagree": 0, "too_close_to_tell": 19}, "mean_difference": 0.0875, "mean_absolute_difference_as_percent_of_the_mean_size": 8.2, "mean_absolute_difference_in_changes_between_members_as_percent_of_their_mean_size": 11.3}}}]}